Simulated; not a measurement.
{"series": "Guests on S's site in Sb2S3 (Pnma)", "what_changes": "the guest", "about": "These values are gathered from the members' own records, and the series may have further members that aren't given here. A pair of members is compared in the methods that have both. The methods disagree on it if two put it in opposite orders, each by more than any stated margin, and it's otherwise too close to tell if one is within that margin. Signs are counted likewise. A percentage is null where the mean size is within the margin. Agreement between methods doesn't show that they're right.", "quantities": [{"quantity": "the donor level, at which it stops being positive, in eV below the conduction-band bottom", "methods_and_checks": ["Each member is one guest atom in a supercell at one k-point, corrected for the cell's size, and usually by a larger cell in r²SCAN, which in narrow gaps has four. With VASP its structures were searched for in PBEsol and relaxed in r²SCAN, with rVV10 where that is named. The hybrids HSE06 and DD-RSH-CAM, in our DFT code, start mainly from those and from each other's, and r²SCAN's levels are set against HSE06's band edges, so the three aren't independent. Spin–orbit coupling is left out. Where an element has several sites, members may be on different ones. A value that isn't settled is left out, and the members' own records have further doubts. On 104 measured levels r²SCAN was 14% of the gap off on average, which passed our mark. It missed on 3d metals on a site and in Ge. On 105 measured levels HSE06 was 13% of the gap off on average, which passed our mark. It missed on 3d metals on a site, on interstitials and in Ge. On 98 measured levels DD-RSH-CAM was 16% of the gap off on average, which passed our mark. It missed on 3d metals on a site, on interstitials, in Ge, on single acceptors, on interstitial hydrogen and on 3d metals. The tests of the method as it's run here weren't blind: the calculation, and our rules for which values count, were refined after results on those cases had been seen, though nothing was fitted to them. In earlier blind tests against measurement, all three passed our mark on hydrogen and missed it on single donors, and r²SCAN passed it on 3d metals and missed it on single acceptors. A level in the gap is never negative, so the tally of signs says nothing here."], "members": [{"member": "H", "note": "It is (+1/−1) in each method.", "r²SCAN+rVV10": 0.57, "HSE06": 0.49, "DD-RSH-CAM": 0.5}, {"member": "B", "note": "It is (+1/−3) in each method.", "r²SCAN+rVV10": 0.52, "HSE06": 0.51, "DD-RSH-CAM": 0.48}, {"member": "C", "note": "It is (+2/−2) in r²SCAN+rVV10. It is (+2/0) in HSE06 and DD-RSH-CAM.", "r²SCAN+rVV10": 0.92, "HSE06": 0.91, "DD-RSH-CAM": 0.87}, {"member": "N", "note": "It is (+3/−1) in r²SCAN+rVV10. It isn't settled in HSE06 and DD-RSH-CAM.", "r²SCAN+rVV10": 1.26}, {"member": "O", "note": "None is counted, though there may be one, in r²SCAN+rVV10. It isn't settled in HSE06 and DD-RSH-CAM."}, {"member": "F", "note": "It is (+1/−1) in each method.", "r²SCAN+rVV10": 0.48, "HSE06": 0.39, "DD-RSH-CAM": 0.4}, {"member": "Si", "note": "It is (+4/0) in each method.", "r²SCAN+rVV10": 0.65, "HSE06": 0.6, "DD-RSH-CAM": 0.59}, {"member": "P", "note": "It is (+5/−1) in each method.", "r²SCAN+rVV10": 1.16, "HSE06": 1.14, "DD-RSH-CAM": 1.12}, {"member": "Cl", "note": "It is (+1/−1) in each method.", "r²SCAN+rVV10": 0.4, "HSE06": 0.37, "DD-RSH-CAM": 0.36}, {"member": "Ge", "note": "It is (+2/0) in each method.", "r²SCAN+rVV10": 0.88, "HSE06": 0.85, "DD-RSH-CAM": 0.83}, {"member": "As", "note": "It is (+5/−1) in each method.", "r²SCAN+rVV10": 1.19, "HSE06": 1.16, "DD-RSH-CAM": 1.14}, {"member": "Br", "note": "It is (+1/−1) in each method.", "r²SCAN+rVV10": 0.39, "HSE06": 0.36, "DD-RSH-CAM": 0.34}, {"member": "Sn", "note": "It is (+2/0) in r²SCAN+rVV10 and DD-RSH-CAM. It is (+4/0) in HSE06.", "r²SCAN+rVV10": 0.96, "HSE06": 0.96, "DD-RSH-CAM": 0.95}, {"member": "Te", "note": "It is (+2/0) in r²SCAN+rVV10. It isn't settled in HSE06 and DD-RSH-CAM.", "r²SCAN+rVV10": 1.35}, {"member": "I", "note": "It is (+1/−1) in each method.", "r²SCAN+rVV10": 0.46, "HSE06": 0.44, "DD-RSH-CAM": 0.41}, {"member": "Bi", "note": "It is (+1/−1) in each method.", "r²SCAN+rVV10": 0.72, "HSE06": 0.73, "DD-RSH-CAM": 0.72}], "agreement": {"margin": 0.05, "all methods": {"on_each_member's_sign": {"agree": 13, "disagree": 0}, "on_each_pair's_order": {"agree": 67, "disagree": 0, "too_close_to_tell": 11}}, "HSE06 against r²SCAN+rVV10": {"on_each_member's_sign": {"agree": 13, "disagree": 0}, "on_each_pair's_order": {"agree": 68, "disagree": 0, "too_close_to_tell": 10}, "mean_difference": -0.03, "mean_absolute_difference_as_percent_of_the_mean_size": 4.4, "mean_absolute_difference_in_changes_between_members_as_percent_of_their_mean_size": 9.8}, "DD-RSH-CAM against r²SCAN+rVV10": {"on_each_member's_sign": {"agree": 13, "disagree": 0}, "on_each_pair's_order": {"agree": 69, "disagree": 0, "too_close_to_tell": 9}, "mean_difference": -0.0454, "mean_absolute_difference_as_percent_of_the_mean_size": 6.3, "mean_absolute_difference_in_changes_between_members_as_percent_of_their_mean_size": 7.1}}}, {"quantity": "the acceptor level, at which it turns negative, in eV above the valence-band top", "methods_and_checks": ["Each member is one guest atom in a supercell at one k-point, corrected for the cell's size, and usually by a larger cell in r²SCAN, which in narrow gaps has four. With VASP its structures were searched for in PBEsol and relaxed in r²SCAN, with rVV10 where that is named. The hybrids HSE06 and DD-RSH-CAM, in our DFT code, start mainly from those and from each other's, and r²SCAN's levels are set against HSE06's band edges, so the three aren't independent. Spin–orbit coupling is left out. Where an element has several sites, members may be on different ones. A value that isn't settled is left out, and the members' own records have further doubts. On 104 measured levels r²SCAN was 14% of the gap off on average, which passed our mark. It missed on 3d metals on a site and in Ge. On 105 measured levels HSE06 was 13% of the gap off on average, which passed our mark. It missed on 3d metals on a site, on interstitials and in Ge. On 98 measured levels DD-RSH-CAM was 16% of the gap off on average, which passed our mark. It missed on 3d metals on a site, on interstitials, in Ge, on single acceptors, on interstitial hydrogen and on 3d metals. The tests of the method as it's run here weren't blind: the calculation, and our rules for which values count, were refined after results on those cases had been seen, though nothing was fitted to them. In earlier blind tests against measurement, all three passed our mark on hydrogen and missed it on single donors, and r²SCAN passed it on 3d metals and missed it on single acceptors. A level in the gap is never negative, so the tally of signs says nothing here."], "members": [{"member": "H", "note": "It is (+1/−1) in each method.", "r²SCAN+rVV10": 1.26, "HSE06": 1.34, "DD-RSH-CAM": 1.31}, {"member": "B", "note": "It is (+1/−3) in each method.", "r²SCAN+rVV10": 1.31, "HSE06": 1.33, "DD-RSH-CAM": 1.33}, {"member": "C", "note": "It is (+2/−2) in r²SCAN+rVV10. It is (0/−2) in HSE06 and DD-RSH-CAM.", "r²SCAN+rVV10": 0.91, "HSE06": 0.97, "DD-RSH-CAM": 0.97}, {"member": "N", "note": "It is (+3/−1) in r²SCAN+rVV10. It isn't settled in HSE06 and DD-RSH-CAM.", "r²SCAN+rVV10": 0.56}, {"member": "O", "note": "It is (0/−2) in r²SCAN+rVV10. It isn't settled in HSE06 and DD-RSH-CAM.", "r²SCAN+rVV10": 1.59}, {"member": "F", "note": "It is (+1/−1) in each method.", "r²SCAN+rVV10": 1.35, "HSE06": 1.45, "DD-RSH-CAM": 1.41}, {"member": "Si", "note": "It is (0/−2) in each method.", "r²SCAN+rVV10": 1.28, "HSE06": 1.29, "DD-RSH-CAM": 1.29}, {"member": "P", "note": "It is (+5/−1) in each method.", "r²SCAN+rVV10": 0.66, "HSE06": 0.7, "DD-RSH-CAM": 0.69}, {"member": "Cl", "note": "It is (+1/−1) in each method.", "r²SCAN+rVV10": 1.43, "HSE06": 1.46, "DD-RSH-CAM": 1.45}, {"member": "Ge", "note": "It is (0/−2) in each method.", "r²SCAN+rVV10": 1.25, "HSE06": 1.27, "DD-RSH-CAM": 1.27}, {"member": "As", "note": "It is (+5/−1) in each method.", "r²SCAN+rVV10": 0.64, "HSE06": 0.67, "DD-RSH-CAM": 0.67}, {"member": "Br", "note": "It is (+1/−1) in each method.", "r²SCAN+rVV10": 1.44, "HSE06": 1.48, "DD-RSH-CAM": 1.47}, {"member": "Sn", "note": "It is (0/−2) in each method.", "r²SCAN+rVV10": 1.42, "HSE06": 1.42, "DD-RSH-CAM": 1.42}, {"member": "Te", "note": "It is (0/−2) in r²SCAN+rVV10. It isn't settled in HSE06 and DD-RSH-CAM.", "r²SCAN+rVV10": 1.53}, {"member": "I", "note": "It is (+1/−1) in each method.", "r²SCAN+rVV10": 1.37, "HSE06": 1.4, "DD-RSH-CAM": 1.4}, {"member": "Bi", "note": "It is (+1/−1) in each method.", "r²SCAN+rVV10": 1.1, "HSE06": 1.1, "DD-RSH-CAM": 1.1}], "agreement": {"margin": 0.05, "all methods": {"on_each_member's_sign": {"agree": 13, "disagree": 0}, "on_each_pair's_order": {"agree": 62, "disagree": 0, "too_close_to_tell": 16}}, "HSE06 against r²SCAN+rVV10": {"on_each_member's_sign": {"agree": 13, "disagree": 0}, "on_each_pair's_order": {"agree": 63, "disagree": 0, "too_close_to_tell": 15}, "mean_difference": 0.0354, "mean_absolute_difference_as_percent_of_the_mean_size": 3.0, "mean_absolute_difference_in_changes_between_members_as_percent_of_their_mean_size": 11.1}, "DD-RSH-CAM against r²SCAN+rVV10": {"on_each_member's_sign": {"agree": 13, "disagree": 0}, "on_each_pair's_order": {"agree": 63, "disagree": 0, "too_close_to_tell": 15}, "mean_difference": 0.0277, "mean_absolute_difference_as_percent_of_the_mean_size": 2.3, "mean_absolute_difference_in_changes_between_members_as_percent_of_their_mean_size": 7.5}}}, {"quantity": "formation energy from the elements at 0 K, with the Fermi level in mid-gap, in eV", "methods_and_checks": ["The guest comes from its element at 0 K, and any atom that it replaces returns to its own, so no compound limits their chemical potentials. The Fermi level is in the middle of HSE06's gap, and each method has its own lowest charge there. The elements have r²SCAN's structures and magnetic orders in each method, but for weak moments and moves worth under 0.05 eV, and any change that r²SCAN found in a larger supercell is added in each. Unless it's noted otherwise, the r²SCAN and rev-vdW-DF2 values are VASP's, shifted by our DFT code's difference from it on single points in r²SCAN. The HSE06 value comes from the same code and supercells as its levels, with no dispersion forces. The rev-vdW-DF2 value comes from single points in VASP on r²SCAN's structures and spins, at each charge within 0.5 eV of the lowest in r²SCAN. HSE06's and rev-vdW-DF2's formation energies haven't been checked against measurements."], "members": [{"member": "H", "r²SCAN+rVV10": 1.28, "HSE06": 1.05, "rev-vdW-DF2": 1.4}, {"member": "B", "note": "The charge in mid-gap is +5 in r²SCAN+rVV10, +5 in HSE06, +3 in rev-vdW-DF2.", "r²SCAN+rVV10": 1.93, "HSE06": 1.67, "rev-vdW-DF2": 1.92}, {"member": "C", "note": "The charge in mid-gap is −2 in r²SCAN+rVV10, +2 in HSE06, −2 in rev-vdW-DF2.", "r²SCAN+rVV10": 4.09, "HSE06": 3.87, "rev-vdW-DF2": 4.08}, {"member": "N", "r²SCAN+rVV10": 1.96, "rev-vdW-DF2": 1.99}, {"member": "O", "r²SCAN+rVV10": -1.22, "HSE06": -1.2, "rev-vdW-DF2": -1.19}, {"member": "F", "r²SCAN+rVV10": -2.43, "HSE06": -2.44, "rev-vdW-DF2": -2.24}, {"member": "P", "r²SCAN+rVV10": 1.22, "HSE06": 1.13, "rev-vdW-DF2": 1.17}, {"member": "Cl", "r²SCAN+rVV10": -0.94, "HSE06": -0.74, "rev-vdW-DF2": -0.87}, {"member": "Ge", "r²SCAN+rVV10": 1.65, "HSE06": 1.48, "rev-vdW-DF2": 1.51}, {"member": "As", "r²SCAN+rVV10": 1.19, "HSE06": 1.14, "rev-vdW-DF2": 1.14}, {"member": "Br", "r²SCAN+rVV10": -0.34, "HSE06": -0.37, "rev-vdW-DF2": -0.26}, {"member": "Sn", "r²SCAN+rVV10": 1.56, "HSE06": 1.53, "rev-vdW-DF2": 1.46}, {"member": "Te", "r²SCAN+rVV10": 0.6, "rev-vdW-DF2": 0.56}, {"member": "I", "r²SCAN+rVV10": 0.31, "HSE06": 0.33, "rev-vdW-DF2": 0.29}, {"member": "Bi", "r²SCAN+rVV10": 1.5, "HSE06": 1.44, "rev-vdW-DF2": 1.51}], "agreement": {"margin": 0.1, "all methods": {"on_each_member's_sign": {"agree": 15, "disagree": 0}, "on_each_pair's_order": {"agree": 97, "disagree": 0, "too_close_to_tell": 8}}, "rev-vdW-DF2 against r²SCAN+rVV10": {"on_each_member's_sign": {"agree": 15, "disagree": 0}, "on_each_pair's_order": {"agree": 97, "disagree": 0, "too_close_to_tell": 8}, "mean_difference": 0.00733, "mean_absolute_difference_as_percent_of_the_mean_size": 4.3, "mean_absolute_difference_in_changes_between_members_as_percent_of_their_mean_size": 5.5}, "HSE06 against r²SCAN+rVV10": {"on_each_member's_sign": {"agree": 13, "disagree": 0}, "on_each_pair's_order": {"agree": 72, "disagree": 0, "too_close_to_tell": 6}, "mean_difference": -0.07, "mean_absolute_difference_as_percent_of_the_mean_size": 7.1, "mean_absolute_difference_in_changes_between_members_as_percent_of_their_mean_size": 7.6}}}, {"quantity": "its charge with the Fermi level in mid-gap", "methods_and_checks": ["Each member is one guest atom in a supercell at one k-point, corrected for the cell's size, and usually by a larger cell in r²SCAN, which in narrow gaps has four. With VASP its structures were searched for in PBEsol and relaxed in r²SCAN, with rVV10 where that is named. The hybrids HSE06 and DD-RSH-CAM, in our DFT code, start mainly from those and from each other's, and r²SCAN's levels are set against HSE06's band edges, so the three aren't independent. Spin–orbit coupling is left out. Where an element has several sites, members may be on different ones. A value that isn't settled is left out, and the members' own records have further doubts. On 104 measured levels r²SCAN was 14% of the gap off on average, which passed our mark. It missed on 3d metals on a site and in Ge. On 105 measured levels HSE06 was 13% of the gap off on average, which passed our mark. It missed on 3d metals on a site, on interstitials and in Ge. On 98 measured levels DD-RSH-CAM was 16% of the gap off on average, which passed our mark. It missed on 3d metals on a site, on interstitials, in Ge, on single acceptors, on interstitial hydrogen and on 3d metals. The tests of the method as it's run here weren't blind: the calculation, and our rules for which values count, were refined after results on those cases had been seen, though nothing was fitted to them. In earlier blind tests against measurement, all three passed our mark on hydrogen and missed it on single donors, and r²SCAN passed it on 3d metals and missed it on single acceptors. In the tallies, a charge of 0 or two equal charges count as too close to tell."], "members": [{"member": "H", "r²SCAN+rVV10": 1.0, "HSE06": 1.0, "DD-RSH-CAM": 1.0}, {"member": "B", "r²SCAN+rVV10": 5.0, "HSE06": 5.0, "DD-RSH-CAM": 5.0}, {"member": "C", "r²SCAN+rVV10": -2.0, "HSE06": 2.0, "DD-RSH-CAM": 2.0}, {"member": "N", "r²SCAN+rVV10": -1.0}, {"member": "O", "r²SCAN+rVV10": 0.0, "HSE06": 0.0, "DD-RSH-CAM": 0.0}, {"member": "F", "r²SCAN+rVV10": 1.0, "HSE06": 1.0, "DD-RSH-CAM": 1.0}, {"member": "P", "r²SCAN+rVV10": -1.0, "HSE06": -1.0, "DD-RSH-CAM": -1.0}, {"member": "Cl", "r²SCAN+rVV10": 1.0, "HSE06": 1.0, "DD-RSH-CAM": 1.0}, {"member": "Ge", "r²SCAN+rVV10": 2.0, "HSE06": 2.0, "DD-RSH-CAM": 2.0}, {"member": "As", "r²SCAN+rVV10": -1.0, "HSE06": -1.0, "DD-RSH-CAM": -1.0}, {"member": "Br", "r²SCAN+rVV10": 1.0, "HSE06": 1.0, "DD-RSH-CAM": 1.0}, {"member": "Sn", "r²SCAN+rVV10": 0.0, "HSE06": 0.0, "DD-RSH-CAM": 0.0}, {"member": "Te", "r²SCAN+rVV10": 0.0}, {"member": "I", "r²SCAN+rVV10": 1.0, "HSE06": 1.0, "DD-RSH-CAM": 1.0}, {"member": "Bi", "r²SCAN+rVV10": 1.0, "HSE06": 1.0, "DD-RSH-CAM": 1.0}], "agreement": {"all methods": {"on_each_member's_sign": {"agree": 10, "disagree": 1, "too_close_to_tell": 2}, "on_each_pair's_order": {"agree": 50, "disagree": 10, "too_close_to_tell": 18}}, "HSE06 against r²SCAN+rVV10": {"on_each_member's_sign": {"agree": 10, "disagree": 1, "too_close_to_tell": 2}, "on_each_pair's_order": {"agree": 50, "disagree": 10, "too_close_to_tell": 18}, "mean_difference": 0.308, "mean_absolute_difference_as_percent_of_the_mean_size": 23.5, "mean_absolute_difference_in_changes_between_members_as_percent_of_their_mean_size": 34.3}, "DD-RSH-CAM against r²SCAN+rVV10": {"on_each_member's_sign": {"agree": 10, "disagree": 1, "too_close_to_tell": 2}, "on_each_pair's_order": {"agree": 50, "disagree": 10, "too_close_to_tell": 18}, "mean_difference": 0.308, "mean_absolute_difference_as_percent_of_the_mean_size": 23.5, "mean_absolute_difference_in_changes_between_members_as_percent_of_their_mean_size": 34.3}}}, {"quantity": "the distance from the guest to its nearest atom at that charge, in Å", "methods_and_checks": ["It is VASP's, in the first supercell, after a search in PBEsol, and wasn't checked against measurement. Each functional relaxes from the last one's structure, and stops once it's predicted to gain under 8 meV more (16 in r²SCAN, after its first step), so distances may be a few hundredths of an Å off its own minimum, or still the last one's."], "members": [{"member": "H", "r²SCAN+rVV10": 1.77}, {"member": "B", "r²SCAN+rVV10": 1.76}, {"member": "C", "r²SCAN+rVV10": 2.19}, {"member": "N", "r²SCAN+rVV10": 2.11}, {"member": "O", "r²SCAN+rVV10": 2.08}, {"member": "F", "r²SCAN+rVV10": 2.01}, {"member": "P", "r²SCAN+rVV10": 2.53}, {"member": "Cl", "r²SCAN+rVV10": 2.75}, {"member": "Ge", "r²SCAN+rVV10": 2.29}, {"member": "As", "r²SCAN+rVV10": 2.63}, {"member": "Br", "r²SCAN+rVV10": 2.89}, {"member": "Sn", "r²SCAN+rVV10": 2.6}, {"member": "Te", "r²SCAN+rVV10": 2.87}, {"member": "I", "r²SCAN+rVV10": 3.07}, {"member": "Bi", "r²SCAN+rVV10": 2.63}]}]}